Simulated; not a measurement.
{"formula": "Cu3S2Cl2", "space_group": "P2/m", "property": "orbital make-up of the electronic states", "method": {"name": "r²SCAN, with Löwdin's projections of the states", "program": "our DFT code", "known_error": "In our tests on 61 crystals, our DFT code and VASP agreed within 0.05 eV on a centre and 1 point on a share nine times in ten, but another choice of orbitals often changes a share by 10 to 60% of itself, and typically moves a centre by 0.1 eV, or by 0.3 for an early metal's d and 0.7 for a metal's p."}, "notes": ["Our DFT code projects the states on free atoms' orbitals, made orthogonal by Löwdin's method, and our own script averages over energy, so counts and shares are approximate.", "A shell's centre is the mean energy of the middle 80% of its filled states, over all its element's atoms, and its marks are the means around their 10% and 90% points. Its count includes its share of the bonds, so a formally empty shell has one too.", "Energies are from the Fermi level, and states are counted down to −12 eV, or −17 for S 3p and Cl 3p. A shell may have gaps between its marks, so its centre is a mean and needn't be a level. Weight in a distant band can pull a mark far out, and the centre too.", "Densities of states are of both spins, and are converged to about 5%, except beside narrow peaks and in dips. Those at the Fermi level are averaged over about 0.1 eV, so beside a steep edge they take in its tail.", "The rest of the states lies in shells that aren't named, such as most elements' outer s, or in no orbital, as between the atoms. Most metals' empty p shells aren't projected on, so their neighbours' counts and shares take in part of that weight.", "The remaining notes are on the crystal's structure and ground state.", "r²SCAN binds monovalent Cu in halides too weakly against divalent Cu and the metal, by 0.3 to 0.5 eV for each Cu atom in our tests against measurement. So it makes the real CuCl, CuBr and CuI unstable, and halides with less Cu too stable."], "caution": "The crystal's structure or ground state is in some doubt; see the notes after the results.", "structure": {"cell": {"a": 5.724, "b": 3.704, "c": 6.303, "beta": 108.08}, "sites": [["Cu", "1a", 0, 0, 0], ["Cu", "2n", 0.3603, 0.5, 0.6812], ["S", "2m", 0.3347, 0, 0.868], ["Cl", "2n", 0.2011, 0.5, 0.2993]], "relaxed_in": "r²SCAN", "starting_structure": "a calculated one from the Alexandria database"}, "values": {"filled_shells": {"Cu 3d": {"electrons_per_atom": 9.7, "centre_eV": -1.92, "lower_mark_eV": -3.9, "upper_mark_eV": -0.9}, "S 3p": {"electrons_per_atom": 4.5, "centre_eV": -4.76, "lower_mark_eV": -7.3, "upper_mark_eV": -1.0}, "Cl 3p": {"electrons_per_atom": 5.6, "centre_eV": -4.21, "lower_mark_eV": -5.9, "upper_mark_eV": -1.2}}, "states_at_the_fermi_level_per_eV_per_atom": 0.34, "mean_states_per_eV_per_atom_in_ranges_from_the_fermi_level": {"−1.5 to 0 eV": 0.99, "−0.3 to 0 eV": 0.41, "0 to 0.3 eV": 0.33, "0 to 1.5 eV": 0.095}, "shares_at_the_fermi_level_percent": {"Cu 3d": 50, "S 3p": 31, "Cl 3p": 12, "the rest": 7}, "states_at_the_fermi_level_per_eV_per_atom_of_its_element": {"Cu 3d": 0.4, "S 3p": 0.37, "Cl 3p": 0.14}}, "ground_state": {"method": "r²SCAN", "program": "our DFT code", "energy_above_hull_meV_per_atom": 29, "magnetic_order": "antiferromagnetic", "kind_of_order_is_decided_in_this_method": false}, "notes_on_the_results": {"notes": ["Within 1.5 eV of the Fermi level the density of states, per eV and atom and averaged over about 0.1 eV, is highest (2.09) at the lower end of that range. Unaveraged, it is under 0.002, as in a gap or a very light band, from about +0.67 to +1.62 eV.", "The remaining notes are on the crystal's structure and ground state.", "The magnetic order is undecided, since the lowest states are too close to rank with confidence. Only some starts reach its moments, and DFT often gives such a metal moments that the real one lacks, so this one's may not be real."]}, "run_times": {"this_property": ["Our DFT code, r²SCAN single point with density of states (14 atoms, 210 k-points, 1,188-point k-mesh for the density of states, spin-polarised): 1.8 min on 16 vCPUs (Intel Xeon)."]}}